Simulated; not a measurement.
{"formula": "KNpS2", "space_group": "R-3m", "property": "band gap", "method": {"name": "HSE06, without phonons or spin–orbit coupling", "program": "dft", "known_error": "We have no test on such magnets, and in our tests on four magnetic dioxides of actinides HSE06 missed the measured gap by 0.3 eV on average."}, "notes": ["The least direct gap is taken within one spin.", "HSE06 with spin–orbit coupling isn't set up here for magnets.", "Spin–orbit coupling, which is left out, splits a partly filled f shell, and may change this gap markedly.", "Coordinates of k are in the reciprocal axes of the conventional cell.", "The remaining notes are on the crystal's structure and ground state.", "A partly filled 5f shell has several states in r²SCAN, and a calculation can end in one that is up to 0.1 eV per atom above the lowest, with another gap and another ranking of the magnetic orders.", "The ground state's moments on neptunium are the spins alone, without the orbital moments that spin–orbit coupling brings. The real moments on neptunium, and their order, may be quite different, or they may vanish.", "r²SCAN puts the filled 5f levels of neptunium too high and the empty ones too low, so the real gap may be much wider than r²SCAN's.", "The ground state's two gaps alone don't show whether spin–orbit coupling has inverted the bands.", "r²SCAN+rVV10 can choose the wrong magnetic order, or give one to a crystal that really has none."], "caution": "Some of these results are doubtful; see the notes after them.", "values": {"band_gap_eV": 1.36, "gap_type": "indirect, but nearly direct", "valence_top_at": "Γ", "conduction_bottom_at": "zone-boundary point k = (0, 0.5, 1)", "least_direct_gap_eV": 1.38, "least_direct_gap_at": "zone-boundary point k = (0, 0.5, 1)", "band_gap_with_spin_orbit_eV": null}, "structure": {"cell": {"a": 4.143, "c": 21.844}, "sites": [["K", "3a", 0, 0, 0], ["Np", "3b", 0, 0, 0.5], ["S", "6c", 0, 0, 0.2363]], "relaxed_in": "r²SCAN+rVV10", "starting_structure": "a calculated one from the Alexandria database"}, "ground_state": {"method": "r²SCAN+rVV10", "program": "dft", "energy_above_hull_meV_per_atom": 0, "band_gap_eV": 0.51, "band_gap_with_spin_orbit_eV": 0.2, "magnetic_order": "ferromagnetic", "kind_of_order_is_decided_in_this_method": false}, "notes_on_the_results": {"notes": ["Both edges belong to the majority spin.", "HSE06's state is the lower of two that were found with the d or f orbitals filled differently, by 22 meV per atom.", "The remaining notes are on the crystal's structure and ground state.", "The magnetic order is undecided, since the lowest states are too close to rank with confidence."]}, "run_times": {"this_property": ["HSE06 single point with band energies, 2 runs (4 atoms, 64 k-points, bands at 4 k-points, spin-polarised): 80 s to 1.9 min each on 16 vCPUs.", "PBEsol+U single point, 2 runs (4 atoms, 24 k-points, spin-polarised): 3 to 23 s each on 4 vCPUs (AMD EPYC).", "PBEsol+U search for the lowest filling of the orbitals (4 atoms, 24 k-points, spin-polarised, light settings): 38 s on 4 vCPUs (Intel Xeon).", "Together these used 56 vCPU-minutes."]}}